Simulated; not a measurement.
{"formula": "CuAuAl", "space_group": "Ama2", "property": "orbital make-up of the electronic states", "method": {"name": "r²SCAN, with Löwdin's projections of the states", "program": "our DFT code", "known_error": "In our tests on 61 crystals, our DFT code and VASP agreed within 0.05 eV on a centre and 1 point on a share nine times in ten, but another choice of orbitals often changes a share by 10 to 60% of itself, and typically moves a centre by 0.1 eV, or by 0.3 for an early metal's d and 0.7 for a metal's p."}, "notes": ["Our DFT code projects the states on free atoms' orbitals, made orthogonal by Löwdin's method, and our own script averages over energy, so counts and shares are approximate.", "A shell's centre is the mean energy of the middle 80% of its filled states, over all its element's atoms, and its marks are the means around their 10% and 90% points. Its count includes its share of the bonds, so a formally empty shell has one too.", "Energies are from the Fermi level, and states are counted down to −12 eV, or −17 for Al 3p. A shell may have gaps between its marks, so its centre is a mean and needn't be a level. Weight in a distant band can pull a mark far out, and the centre too.", "Densities of states are of both spins, and are converged to about 5%, except beside narrow peaks and in dips. Those at the Fermi level are averaged over about 0.1 eV, so beside a steep edge they take in its tail.", "These states are calculated without spin–orbit coupling, which would split Au 5d."], "caution": "Some of these results are doubtful; see the notes after them.", "values": {"filled_shells": {"Cu 3d": {"electrons_per_atom": 9.8, "centre_eV": -3.26, "lower_mark_eV": -4.9, "upper_mark_eV": -2.5}, "Au 5d": {"electrons_per_atom": 9.6, "centre_eV": -5.66, "lower_mark_eV": -7.1, "upper_mark_eV": -3.2}, "Al 3p": {"electrons_per_atom": 2.6, "centre_eV": -4.47, "lower_mark_eV": -8.4, "upper_mark_eV": -0.8}}, "states_at_the_fermi_level_per_eV_per_atom": 0.26, "mean_states_per_eV_per_atom_in_ranges_from_the_fermi_level": {"−1.5 to 0 eV": 0.31, "−0.3 to 0 eV": 0.29, "0 to 0.3 eV": 0.25, "0 to 1.5 eV": 0.18}, "shares_at_the_fermi_level_percent": {"Al 3p": 37, "Cu 3d": 10, "Au 5d": 8, "the rest": 45}, "states_at_the_fermi_level_per_eV_per_atom_of_its_element": {"Cu 3d": 0.076, "Au 5d": 0.063, "Al 3p": 0.29}}, "structure": {"cell": {"a": 4.507, "b": 4.635, "c": 8.249}, "sites": [["Cu", "4b", 0.25, 0.2025, 0], ["Au", "4b", 0.25, 0.2144, 0.3236], ["Al", "4b", 0.25, 0.2072, 0.6523]], "relaxed_in": "r²SCAN", "starting_structure": "a calculated one from the Alexandria database"}, "ground_state": {"method": "r²SCAN", "program": "our DFT code", "energy_above_hull_meV_per_atom": 9, "magnetic_order": "none"}, "notes_on_the_results": {"notes": ["Within 1.5 eV of the Fermi level the density of states, per eV and atom and averaged over about 0.1 eV, is highest (0.34) at the lower end of that range. Within 1.5 eV of the Fermi level it is lowest (0.14) at +0.80 eV.", "The rest of the states lies in shells that aren't named, such as most elements' outer s, or in no orbital, as between the atoms. At the Fermi level it is so large that the named shells are a poor description. Most metals' empty p shells aren't projected on, so their neighbours' counts and shares take in part of that weight."]}, "run_times": {"this_property": ["Our DFT code, r²SCAN single point with density of states (6 atoms, 648 k-points, 3,840-point k-mesh for the density of states): 26 s on 16 vCPUs (AMD EPYC)."]}}